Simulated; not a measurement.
{"formula": "Au6ZnGa2", "space_group": "C2/m", "property": "Mössbauer parameters", "of": {"nucleus": "197Au"}, "method": {"name": "r²SCAN", "program": "dft", "known_error": "Those of linear gold(I) were 11 to 38% too small, and those of square-planar gold(III) up to 1.9 mm/s off, most of all where the measured one is near zero."}, "notes": ["Spin–orbit coupling is left out, which can move the gradients at and beside Au. In our tests it moved some heavy elements' by next to nothing, and Bi's in Bi₂Se₃ by over half.", "The line was fitted to shifts from −1.47 to +2.45 mm/s, so one outside that range may be further off."], "caution": "Some of these results are doubtful; see the notes after them.", "structure": {"cell": {"a": 11.65, "b": 4.609, "c": 7.49, "beta": 127.45}, "sites": [["Au", "4i", 0.1665, 0, 0.8498], ["Au", "4i", 0.2973, 0, 0.3346], ["Au", "4i", 0.4899, 0, 0.178], ["Zn", "2a", 0, 0, 0], ["Ga", "4i", 0.1269, 0, 0.4565]], "relaxed_in": "r²SCAN", "starting_structure": "a calculated one from the Alexandria database"}, "values": {"sites": {"Au1": {"isomer_shift_mm_per_s": null, "quadrupole_splitting_mm_per_s": 0.83, "Vzz_1e21_V_per_m2": 7.55, "asymmetry": 0.44, "Vzz_axis": "along its bonds to Au and Ga"}, "Au2": {"isomer_shift_mm_per_s": null, "quadrupole_splitting_mm_per_s": 1.41, "Vzz_1e21_V_per_m2": 13.2, "asymmetry": 0.13, "Vzz_axis": "at 78° to its shortest bond (to Ga)"}, "Au3": {"isomer_shift_mm_per_s": null, "quadrupole_splitting_mm_per_s": 0.78, "Vzz_1e21_V_per_m2": 7.11, "asymmetry": 0.45, "Vzz_axis": "towards a neighbouring Au"}}}, "ground_state": {"method": "r²SCAN", "program": "dft", "energy_above_hull_meV_per_atom": 58, "magnetic_order": "none"}, "notes_on_the_results": {"notes": ["The parameters are for atoms at rest. Velocities are for the γ ray of 77.3 keV. The splitting has the sign of eQVzz, for the ground level's tabulated quadrupole moment Q of +547 mb (Stone, IAEA, INDC(NDS)-0833, 2021). A site's number counts its element's sites in the structure's order.", "At Au1 the isomer shift comes out as +1.06 mm/s.", "At Au1, a coarser mesh of k-points changes the quadrupole splitting by 0.05 mm/s.", "At Au2 the isomer shift comes out as +2.64 mm/s.", "At Au3 the isomer shift comes out as +1.17 mm/s.", "By Löwdin's projections in the DFT code, Au1's d orbitals hold 9.71 electrons, and dxy + dx²−y² − (dxz + dyz)/2 − dz² is +0.01, with z along the axis of Vzz; Au2's d orbitals hold 9.67 electrons, and dxy + dx²−y² − (dxz + dyz)/2 − dz² is −0.05, with z along the axis of Vzz; Au3's d orbitals hold 9.75 electrons, and dxy + dx²−y² − (dxz + dyz)/2 − dz² is −0.03, with z along the axis of Vzz. These counts move charge from anions to cations, so they compare only between sites with like neighbours, and to about 0.03 electron. A positive imbalance makes Vzz more positive, but uneven p orbitals, which aren't counted, often outweigh it.", "The isomer shift is against a source in Pt, from the density at the nucleus by a straight line that is fitted to the measured shifts of 12 sites. It misses those by nearly a fifth of their range, so the shift isn't given as a value."]}, "run_times": {"this_property": ["r²SCAN single point with electric field gradients (9 atoms, 2,592 k-points): 2.2 min on 16 vCPUs (Intel Xeon).", "r²SCAN single point with electric field gradients on a coarser k-mesh as a check (9 atoms, 1,176 k-points): 2.6 min on 4 vCPUs (Intel Xeon).", "r²SCAN single point (9 atoms, 576 k-points): 22 s on 16 vCPUs (AMD EPYC).", "Together these used 52 vCPU-minutes."]}}